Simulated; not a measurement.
{"formula": "Ca4Ru", "space_group": "Ibam", "property": "Bader charges", "method": {"name": "r²SCAN+rVV10, with Bader's analysis of the density", "program": "our DFT code", "known_error": "In our tests on over 100 crystals, our DFT code's and VASP's mean charges of an element differed by 0.01 e in the median, and by about 0.3 e at most, in perchlorates, where our DFT code's match a calculation with all the electrons."}, "notes": ["Sites are numbered by element in the order of the structure's list, and are given only where an element's atoms differ by 0.05 e or more.", "A Bader charge is not an oxidation state: in a salt it's usually smaller, and in an alloy it also counts how the atoms share the space.", "Our own script averages the atoms' charges, and gives any maximum of the density on a bond between two like atoms of a non-metal or metalloid to those atoms.", "Electrons between the atoms, as in an electride, count as an atom's unless the density has a maximum there."], "structure": {"cell": {"a": 7.249, "b": 14.322, "c": 6.469}, "sites": [["Ca", "8j", 0.1421, 0.1583, 0], ["Ca", "8j", 0.2024, 0.4279, 0], ["Ru", "4a", 0, 0, 0.25]], "relaxed_in": "r²SCAN+rVV10", "starting_structure": "a calculated one from the Alexandria database"}, "values": {"mean_charges_e": {"Ca": 0.83, "Ru": -3.33}, "charges_of_unlike_sites_e": {"Ca1": 0.89, "Ca2": 0.77}, "mean_basin_volumes_Å3": {"Ca": 27.0, "Ru": 60.1}}, "ground_state": {"method": "r²SCAN+rVV10", "program": "our DFT code", "energy_above_hull_meV_per_atom": 100, "magnetic_order": "none"}, "run_times": {"this_property": ["Our DFT code, r²SCAN+rVV10 single point with Bader charges (10 atoms, 256 k-points): 20 s on 16 vCPUs (AMD EPYC)."]}}